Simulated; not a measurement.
{"material": "amorphous Zr₇₁Mo₁₉Si₁₀", "family": "amorphous metals", "design": {"base": "Zr", "second": "Mo", "second_percent": 19, "third": "Si", "third_percent": 10, "fourth": null, "fourth_percent": 0}, "nominal_atomic_percent": {"Mo": 19.0, "Si": 10.0, "Zr": 71.0}, "method": "One cell of this glass, which learned potentials quenched from the melt and DFT then relaxed. One cell's values scatter about the glass's. So fast a quench leaves more disorder than a real glass has, and the composition may really crystallise or unmix. VASP then calculated the cells in r²SCAN at one k-point, without spin. A cell counts as relaxed if no force is over 0.15 eV/Å. For the moduli, our DFT code relaxed the atoms of this cell further, to a tolerance of 0.01 eV/Å, in r²SCAN at one k-point, at VASP's volume and with spin treated as in VASP. No atom moved by more than 0.09 Å. Our DFT code then relaxed the atoms again under each of six strains, at ±1%. A cell gives no moduli if an atom then moves by over 0.15 Å. One k-point is coarse for a metal, so a finer mesh could move the moduli either way. The moduli are Voigt's averages, an upper bound. Neighbours are counted within the mean of their solid-angle shells, and their means are over the atoms. The mean bond length averages each kind of bond's median. The formation energy is from the elements' crystals and molecules, whose runs had their own cutoff and k-meshes, with no correction.", "check_against_measurements": {"summary": "Against measurements on amorphous metals, this method's mean error, and its root-mean-square error in a change, were: density 3% high and 9% (31 cases); Young's modulus 9% low and 17% (58 cases, and 2 with no value). Over amorphous materials of all sorts, they were 1% high and 2% for 50 bond lengths, and 1% high and 13% for 53 coordination numbers. No formation energy or thermal conductivity was compared. Magnetisations were compared almost only for alloys rich in Fe, Co and Ni. The spins start parallel, so a dilute alloy can keep a moment here and really be no ferromagnet, as Co₄₅Y₅₅ did, with 0.12 T. Moduli for which DFT relaxed the atoms under strain, as here, weren't compared with measurements. In those that were, a learned potential proposed how the atoms shift, which relaxes them less fully, and so gives stiffer values. So this record's method is probably further below measured moduli, on average, than that comparison shows.", "properties": {"density": {"bar": "missed, with an error in a change of 9%, against a bar of 5.5% and 80% for predicting no change", "least_change_taken_as_resolved": "10%"}, "Young's modulus": {"bar": "unchecked", "least_change_taken_as_resolved": "22%"}}}, "atoms_in_the_cell": {"Mo": 19, "Si": 10, "Zr": 71}, "density_g_per_cm3": 6.823, "youngs_modulus_gpa": 63.854, "mean_coordination": 12.1, "mean_bond_length_angstrom": 3.098, "formation_energy_ev_per_atom": -0.06, "bulk_modulus_gpa": 109.887, "shear_modulus_gpa": 22.754, "failures": [], "structure_from_the_learned_potential": {"cubic_cell_side_angstrom": 12.779, "positions_angstrom": {"Mo": [[3.626, 4.605, 3.28], [5.744, 11.152, 7.538], [7.818, 10.066, 2.581], [7.626, 12.761, 1.9], [7.57, 4.556, 5.854], [1.703, 11.036, 1.725], [10.234, 8.728, 3.411], [5.524, 8.936, 3.23], [3.224, 9.073, 1.254], [0.386, 4.606, 11.622], [11.816, 2.227, 11.029], [7.625, 2.591, 1.018], [7.955, 10.868, 0.071], [3.06, 12.761, 3.795], [8.292, 4.48, 8.832], [6.786, 0.803, 12.255], [10.541, 0.738, 4.707], [12.291, 1.64, 8.648], [10.05, 1.205, 2.345]], "Si": [[1.716, 6.663, 10.726], [3.929, 2.832, 9.64], [3.576, 10.367, 3.629], [7.338, 2.542, 7.418], [11.01, 12.636, 10.323], [0.375, 3.125, 6.714], [5.684, 8.797, 8.989], [8.573, 12.032, 4.095], [9.638, 5.547, 7.096], [1.18, 5.271, 3.444]], "Zr": [[5.082, 2.076, 5.679], [5.87, 11.846, 4.413], [5.165, 6.168, 5.108], [11.799, 7.127, 11.668], [5.088, 3.483, 0.435], [2.502, 1.702, 7.693], [1.746, 6.718, 0.696], [2.771, 7.664, 3.63], [7.28, 6.931, 7.294], [10.668, 12.289, 7.682], [3.717, 4.998, 11.217], [9.684, 6.919, 9.473], [3.177, 11.778, 6.263], [4.902, 9.116, 6.152], [12.555, 8.962, 1.427], [2.478, 5.011, 5.993], [11.391, 4.378, 9.081], [2.507, 0.816, 1.295], [9.582, 0.813, 12.469], [11.723, 5.821, 1.728], [3.658, 6.944, 8.584], [11.941, 3.361, 4.037], [5.075, 11.406, 1.344], [10.537, 8.168, 6.696], [12.538, 7.586, 4.329], [11.127, 9.806, 9.323], [2.149, 2.512, 4.353], [8.012, 8.853, 10.98], [6.291, 8.581, 0.566], [0.998, 9.331, 11.123], [6.64, 3.089, 10.59], [8.323, 11.952, 10.027], [0.109, 0.466, 2.968], [9.784, 6.032, 4.484], [1.68, 2.248, 11.145], [5.225, 4.337, 7.853], [0.885, 10.407, 4.228], [8.154, 9.787, 8.093], [9.272, 1.854, 9.416], [5.098, 1.58, 2.606], [6.456, 4.222, 3.156], [7.441, 7.069, 3.103], [7.871, 9.396, 5.192], [2.035, 3.826, 1.233], [5.524, 0.733, 8.706], [7.955, 12.699, 6.722], [10.47, 11.291, 2.109], [7.91, 1.93, 4.341], [9.459, 7.99, 0.93], [1.663, 4.507, 8.868], [12.213, 5.557, 6.325], [2.812, 11.214, 11.968], [12.014, 2.753, 0.841], [4.016, 8.236, 11.352], [0.392, 10.288, 7.295], [10.637, 10.357, 11.978], [9.377, 3.987, 2.268], [0.14, 7.38, 8.676], [4.295, 0.976, 11.631], [9.752, 4.294, 11.708], [0.833, 12.26, 9.572], [6.398, 6.275, 10.219], [10.717, 10.74, 5.213], [3.279, 10.186, 8.871], [12.635, 12.564, 12.658], [7.42, 5.564, 0.255], [0.239, 0.476, 5.971], [10.166, 2.852, 6.63], [1.996, 8.153, 6.375], [5.71, 10.949, 10.766], [4.669, 6.376, 1.547]]}}, "structure_relaxed_by_dft": {"cubic_cell_side_angstrom": 12.782, "positions_angstrom": {"Mo": [[3.686, 4.54, 3.204], [5.737, 11.145, 7.515], [7.766, 10.108, 2.628], [7.672, 0.004, 1.912], [7.584, 4.55, 5.793], [1.68, 11.116, 1.681], [10.236, 8.674, 3.528], [5.539, 8.996, 3.216], [3.181, 9.149, 1.261], [0.406, 4.666, 11.693], [11.822, 2.257, 10.947], [7.68, 2.635, 1.02], [7.973, 10.917, 0.058], [3.05, 0.017, 3.839], [8.243, 4.474, 8.891], [6.792, 0.81, 12.273], [10.565, 0.729, 5.004], [12.163, 1.699, 8.504], [10.063, 1.116, 2.468]], "Si": [[1.741, 6.681, 10.734], [3.873, 2.802, 9.579], [3.606, 10.427, 3.656], [7.323, 2.538, 7.407], [10.977, 12.655, 10.297], [0.428, 3.042, 6.527], [5.647, 8.782, 9.05], [8.604, 12.092, 4.131], [9.598, 5.588, 7.163], [1.248, 5.299, 3.362]], "Zr": [[5.129, 2.297, 5.575], [5.9, 11.95, 4.478], [5.203, 6.04, 5.133], [11.824, 7.127, 11.717], [5.073, 3.553, 0.403], [2.543, 1.683, 7.51], [1.806, 6.749, 0.717], [2.889, 7.65, 3.64], [7.208, 6.942, 7.323], [10.696, 12.151, 7.669], [3.7, 4.969, 11.151], [9.628, 6.905, 9.583], [3.182, 11.664, 6.279], [4.917, 9.041, 6.118], [12.532, 8.979, 1.468], [2.474, 5.028, 5.971], [11.311, 4.431, 9.191], [2.488, 0.864, 1.31], [9.604, 0.809, 12.474], [11.761, 5.8, 1.724], [3.7, 6.908, 8.589], [11.919, 3.399, 3.961], [5.046, 11.489, 1.381], [10.534, 8.21, 6.703], [12.621, 7.479, 4.397], [11.145, 9.683, 9.345], [2.176, 2.533, 4.258], [7.999, 8.851, 11.056], [6.313, 8.655, 0.609], [1.02, 9.35, 11.025], [6.575, 3.055, 10.605], [8.279, 11.992, 10.012], [0.025, 0.373, 2.996], [9.83, 5.986, 4.508], [1.666, 2.214, 11.073], [5.225, 4.35, 7.899], [0.966, 10.267, 4.219], [8.157, 9.742, 8.173], [9.229, 1.868, 9.411], [5.135, 1.621, 2.581], [6.479, 4.241, 3.098], [7.469, 7.088, 3.156], [7.885, 9.429, 5.233], [1.888, 3.768, 1.14], [5.454, 0.735, 8.672], [7.956, 12.671, 6.77], [10.423, 11.205, 1.998], [7.946, 1.97, 4.369], [9.49, 8.071, 0.968], [1.586, 4.469, 8.857], [12.194, 5.471, 6.437], [2.806, 11.247, 11.97], [11.91, 2.735, 0.82], [4.045, 8.261, 11.409], [0.403, 10.115, 7.312], [10.678, 10.38, 11.912], [9.388, 4.008, 2.283], [0.081, 7.306, 8.699], [4.263, 1.033, 11.685], [9.712, 4.267, 11.71], [0.758, 12.301, 9.364], [6.382, 6.244, 10.258], [10.853, 10.801, 5.038], [3.315, 10.286, 8.953], [12.667, 12.667, 12.577], [7.443, 5.612, 0.281], [0.336, 0.312, 5.972], [10.128, 2.94, 6.639], [2.029, 8.094, 6.429], [5.712, 10.967, 10.803], [4.734, 6.406, 1.556]]}}, "run_times": ["tight r²SCAN relaxation in our DFT code, 6 runs (100 atoms): 43 to 166 s each on 16 vCPUs (AMD EPYC, Intel Xeon).", "r²SCAN relaxations in our DFT code at a strain of each sign, 27 runs (100 atoms): 74 to 216 s each on 16 vCPUs (AMD EPYC, Intel Xeon)."]}